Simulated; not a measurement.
{"formula": "AsSeI", "space_group": "P2_1/c", "property": "relaxed structure and ground state", "method": {"name": "LAK", "program": "VASP 6.6.1", "in_general": "The crystal is relaxed with density functional theory in VASP, a plane-wave PAW code, using LAK, a meta-GGA functional, with spin. DFT starts from a learned potential's guess (PET-MAD or PET-OMat) where that lies near the starting structure, and from the starting structure too where the guess goes far. A few collinear magnetic orders are tried wherever a moment survives, and the relaxation keeps the starting symmetry unless such an order lowers it. All this is at 0 K, for perfectly ordered crystals, without zero-point energy, spin–orbit coupling, a Hubbard U or long-range dispersion forces. VASP gives the energies, forces and stresses, and our own optimiser moves the atoms and the cell, with the stress corrected for the finite cutoff.", "caveats": ["Spin–orbit coupling, which is left out, may narrow this gap. In our tests on 207 iodides, pooled over methods from PBE and r²SCAN to hybrids and G₀W₀, it took 0.2 eV off the gap in the median, and up to 0.5."]}, "values": {"volume_Å3_per_atom": 35.71, "density_g_per_cm3": 4.35, "formation_energy_eV_per_atom": -0.163, "band_gap_eV": 1.95, "least_direct_gap_eV": 2.14, "magnetic_order": "none"}, "structure": {"cell": {"a": 9.274, "b": 4.717, "c": 12.863, "beta": 130.39}, "sites": [["As", "4e", 0.2053, 0.1864, 0.3565], ["Se", "4e", 0.0778, 0.5477, 0.1821], ["I", "4e", 0.3485, 0.027, 0.0823]], "relaxed_in": "LAK", "starting_structure": "a measured one from the Crystallography Open Database", "before_relaxation": {"space_group": "P2_1/c", "cell": {"a": 8.839, "b": 4.189, "c": 12.729, "beta": 129.99}, "sites": [["As", "4e", 0.2187, 0.1378, 0.3608], ["Se", "4e", 0.0844, 0.5389, 0.1814], ["I", "4e", 0.3577, 0.0106, 0.0819]]}}, "measured": ["Measured at an unlisted temperature: a = 8.839 Å, b = 4.189 Å, c = 12.729 Å and β = 129.99° (Doklady Akademii Nauk SSSR 251, 1396, 1980; COD 1530126). The relaxed volume is 18.7% larger. In the measured cell, the relaxed fractional coordinates put every atom within 0.23 Å of its measured place."], "notes_on_the_results": {"notes": ["Relaxed AsSeI: space group P2_1/c, 12 atoms in the primitive cell, 35.71 Å³ per atom, 4.35 g/cm³", "Neighbours: As has 2 Se at 2.42 and 2.43 Å and 1 I at 2.65 Å [AsSe₂I trigonal pyramid]. Se has 2 As at 2.42 and 2.43 Å (101° apart). I has 1 As at 2.65 Å.", "The strongest bonds, judged by their lengths, form chains, and the shortest contact between those is Se–Se at 3.93 Å.", "Formation energy: −0.163 eV per atom, from grey As (space group R-3m), trigonal Se (space group P3_121) and solid I₂ (space group Cmce).", "Magnetism: no moments survive from a start with parallel spins.", "Band gap (LAK): 1.95 eV, indirect, from Γ to the zone-boundary point k = (0.5, 0, 0). The least direct gap is 2.14 eV, at a point near k = (0.51, 0, −0.14). Spin–orbit coupling, which is left out, may narrow this gap. In our tests on 207 iodides, pooled over methods from PBE and r²SCAN to hybrids and G₀W₀, it took 0.2 eV off the gap in the median, and up to 0.5. Here k is in the reciprocal axes of the conventional cell."]}, "run_times": {"this_calculation": ["VASP, LAK single point (12 atoms, 12 k-points, spin-polarised, light settings): 3.0 min on 4 vCPUs (Intel Xeon).", "The learned potential PET-OMat, finite-difference Hessian to precondition DFT's relaxation, 3 runs (12 atoms): 12 to 13 s each on 4 vCPUs (AMD EPYC), summing to 37 s.", "VASP, LAK relaxation, 3 runs (12 atoms): from 2.4 min (12 k-points, 4 steps) to 6.0 min (12 k-points, 11 steps) on 16 vCPUs, summing to 13 min.", "VASP, LAK single point with band energies (12 atoms, 24 k-points, bands at 114 k-points): 14 min on 16 vCPUs (AMD EPYC).", "Together these used 7.5 vCPU-hours."]}}